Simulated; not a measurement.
{"formula": "CH5O3P", "space_group": "P2_1/c", "property": "orbital make-up of the electronic states", "method": {"name": "r²SCAN+rVV10, with Löwdin's projections of the states", "program": "our DFT code", "known_error": "In our tests on 61 crystals, our DFT code and VASP agreed within 0.05 eV on a centre and 1 point on a share nine times in ten, but another choice of orbitals often changes a share by 10 to 60% of itself, and typically moves a centre by 0.1 eV, or by 0.3 for an early metal's d and 0.7 for a metal's p."}, "notes": ["Our DFT code projects the states on free atoms' orbitals, made orthogonal by Löwdin's method, and our own script averages over energy, so counts and shares are approximate.", "A shell's centre is the mean energy of the middle 80% of its filled states, over all its element's atoms, and its marks are the means around their 10% and 90% points. Its count includes its share of the bonds, so a formally empty shell has one too.", "Energies are from the valence-band top, and states are counted down to −12 eV. A shell may have gaps between its marks, so its centre is a mean and needn't be a level. Weight in a distant band can pull a mark far out, and the centre too.", "The shares of the highest filled and the lowest empty state are means over any states that are degenerate with them. Those within 0.3 eV can differ, since a flatter band nearby can outweigh that state.", "The remaining notes are on the crystal's structure and ground state.", "In a crystal of molecules, the gap in r²SCAN+rVV10 was typically 35 to 45% narrower than by G₀W₀ in our tests."], "caution": "Some of these results are doubtful; see the notes after them.", "values": {"filled_shells": {"C 2p": {"electrons_per_atom": 3.6, "centre_eV": -3.02, "lower_mark_eV": -4.6, "upper_mark_eV": -0.9}, "H 1s": {"electrons_per_atom": 0.6, "centre_eV": -5.45, "lower_mark_eV": -11.7, "upper_mark_eV": -2.2}, "P 3p": {"electrons_per_atom": 1.4, "centre_eV": -5.32, "lower_mark_eV": -11.2, "upper_mark_eV": -2.5}, "O 2p": {"electrons_per_atom": 5.0, "centre_eV": -2.53, "lower_mark_eV": -7.2, "upper_mark_eV": -0.3}}, "shares_within_0.3_eV_of_the_valence_band_top_percent": {"O 2p": 89, "C 2p": 7, "H 1s": 1, "P 3p": 1, "the rest": 2}, "shares_within_0.3_eV_of_the_conduction_band_bottom_percent": {"H 1s": 45, "O 2p": 3, "P 3p": 3, "C 2p": 1, "the rest": 49}, "shares_of_the_highest_filled_state_percent": {"O 2p": 96, "C 2p": 2, "the rest": 1}, "shares_of_the_lowest_empty_state_percent": {"H 1s": 46, "O 2p": 2, "P 3p": 2, "the rest": 49}}, "structure": {"cell": {"a": 14.273, "b": 5.398, "c": 10.219, "beta": 110.05}, "sites": [["C", "4e", 0.2018, 0.1928, 0.4923], ["C", "4e", 0.2951, 0.7106, 0.2976], ["H", "4e", 0.0549, 0.508, 0.1844], ["H", "4e", 0.0606, 0.6795, 0.5064], ["H", "4e", 0.1947, 0.0003, 0.4585], ["H", "4e", 0.2068, 0.1998, 0.6011], ["H", "4e", 0.2682, 0.2758, 0.481], ["H", "4e", 0.2289, 0.6996, 0.7261], ["H", "4e", 0.2914, 0.7067, 0.4024], ["H", "4e", 0.3001, 0.5208, 0.2646], ["H", "4e", 0.4415, 0.1863, 0.45], ["H", "4e", 0.4451, 0.0177, 0.1327], ["P", "4e", 0.0935, 0.1406, 0.8951], ["P", "4e", 0.4046, 0.628, 0.8045], ["O", "4e", 0.0002, 0.7604, 0.5973], ["O", "4e", 0.0966, 0.1286, 0.7442], ["O", "4e", 0.105, 0.6309, 0.4515], ["O", "4e", 0.3968, 0.1443, 0.3516], ["O", "4e", 0.4005, 0.6141, 0.6501], ["O", "4e", 0.5029, 0.2551, 0.6]], "relaxed_in": "r²SCAN+rVV10", "starting_structure": "a calculated one from the Materials Project"}, "ground_state": {"method": "r²SCAN+rVV10", "program": "our DFT code", "energy_above_hull_meV_per_atom": 0, "magnetic_order": "none"}, "notes_on_the_results": {"notes": ["What a shell has below the lowest energy that is counted, as in the 2s bands of N, O and F, is left out, so its count can be short. That limit may run through a band here, so the marks and centres of H 1s and P 3p may depend on it.", "The rest of the states lies in shells that aren't named, such as most elements' outer s, or in no orbital, as between the atoms. At the conduction-band bottom it is so large that the named shells are a poor description.", "The remaining notes are on the crystal's structure and ground state.", "The crystal's relaxation moved far from the starting structure."]}, "run_times": {"this_property": ["Our DFT code, r²SCAN+rVV10 single point with density of states (80 atoms, 45 k-points, 330-point k-mesh for the density of states): 4.3 min on 16 vCPUs (Intel Xeon)."]}}